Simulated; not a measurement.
{"formula": "InGeTe3", "space_group": "P-31m", "property": "point defect", "of": {"defect": "I on Te's site"}, "method": {"name": "DD-RSH-CAM supercell at one k-point, with the atoms held where r²SCAN+rVV10 left them after a search in PBEsol, and corrected for its size", "program": "VASP 6.6.1, with our DFT code for the band gap and the permittivities, and pydefect 0.10.1 for the correction", "known_error": "Seventeen donors' levels were 0.19 eV from measured ones on average, but the six deeper than 0.1 eV were 0.4 off and the worst 1.7."}, "notes": ["Charges from +1 to −1 were calculated, in a supercell of 50 atoms whose images lie 10.2 Å apart. There, at one mean-value k-point, away from Γ, VASP relaxed twelve defect structures with PBEsol, and then, with r²SCAN+rVV10, the best at each charge that the defect held. A relaxation stops, often at its first step in the second functional, once it is predicted to gain under 4 meV more in the first or 8 meV in the second, and that gain is counted. One that runs out of steps may have up to 50 meV left. The size correction (after Kumagai and Oba) uses a static permittivity of 10 to 22 by axis.", "VASP then ran DD-RSH-CAM on four of the defect's structures and on the perfect cell, with the atoms held. Those are the states that were stable in r²SCAN or might become so, and the hybrid hasn't tested any other charge. The valence-band top is the perfect cell's highest level, moved by r²SCAN's step from its k-point to the true top, and the gap of 1.1 eV is DD-RSH-CAM's by our DFT code. These values leave out spin–orbit coupling, which narrows the ground state's gap by 0.24 eV. DD-RSH-CAM's share of exact exchange falls from 100% at short range to 8% at long range, which is the inverse of the crystal's electronic permittivity, and is half way between at 0.4 Å.", "Only the nearest neighbours are listed, so longer bonds may be left out.", "A shallow level's depth isn't the hybrid's own, since the model takes its mass and permittivity from the study in r²SCAN.", "The remaining notes are on the crystal's structure and ground state.", "Without spin–orbit coupling, a narrow gap in r²SCAN+rVV10 of a compound of Sb, Te, Hg or Tl can be too wide as well as too narrow.", "With spin–orbit coupling a gap in r²SCAN+rVV10 is usually too narrow, so it needn't be nearer the real one than the gap without."], "structure": {"cell": {"a": 7.145, "c": 7.215}, "sites": [["In", "2c", "1/3", "2/3", 0], ["Ge", "2e", 0, 0, 0.1667], ["Te", "6k", 0.3468, 0, 0.2639]], "relaxed_in": "r²SCAN+rVV10", "starting_structure": "a calculated one, made by putting other elements into a structure from the Materials Project or the Crystallography Open Database and relaxing it with the learned potential PET-OMat"}, "values": {"host_band_gap_eV": 1.12, "stable_charges": [1, 0], "transition_levels": [{"charges": "+1/0", "above_valence_band_eV": 1.11, "below_conduction_band_eV": 0.01, "kind": "shallow donor"}]}, "ground_state": {"method": "r²SCAN+rVV10", "program": "our DFT code", "energy_above_hull_meV_per_atom": 0, "magnetic_order": "none"}, "notes_on_the_results": {"notes": ["As the Fermi level rises through the gap, the defect's charge goes from +1 to 0. (+1/0) is shallow: no deeper state of its electron was found, and a hydrogen-like model with a calculated band mass of 0.27 free-electron masses binds it by roughly 0.013 eV. No negative state was found to be stable in the gap (though the crossing (+1/−1) lies only 0.05 eV inside the conduction band).", "Counting from the valence-band top, the study from r²SCAN+rVV10's energies, in HSE06's gap of 1.1 eV, has (+1/0) shallow, about 0.013 eV from the conduction-band bottom by a hydrogen-like model.", "At a charge of +1, it has 1 Ge at 2.63 Å, where Te had 1 Ge at 2.58 Å and 2 In at 3.01 Å (of which 2 In are now 3.41 to 3.44 Å away).", "These further numbers aren't settled. Another state at a charge of 0 isn't counted, since a carrier has a wide orbital, which in so small a cell gains too much by exchange with itself. If it is counted, then by DD-RSH-CAM's own states, at +1, 0 and −1, (+1/0) lies 0.25 eV inside the conduction band. The energy of so spread an electron depends on the cell. At its one k-point, the perfect crystal's lowest empty level lies 0.49 eV above the conduction-band bottom, and the electron gains up to 0.14 eV by exchange with itself."]}, "run_times": {"this_property": ["Our DFT code, r²SCAN DFPT permittivity and Born charges with their ground state (10 atoms, 81 k-points, further k-points of its own for the field's response): 45 s on 16 vCPUs (AMD EPYC).", "Our DFT code, RPA@r²SCAN dielectric matrix at one q-point with its ground state (10 atoms, 3 k-points, 1,331 empty bands, 150 eV screening cutoff): 37 s on 16 vCPUs (AMD EPYC).", "Our DFT code, DD-RSH-CAM single point (10 atoms, 4×4×4 k-mesh): 73 s on 16 vCPUs (AMD EPYC).", "Our DFT code, DD-RSH-CAM's screened stand-in single point with band energies (10 atoms, 4×4×4 k-mesh, bands at 6 k-points): 3.0 min on 16 vCPUs (AMD EPYC).", "Our DFT code, r²SCAN single point, 2 runs (10 atoms): 10 s (4×4×4 k-mesh) and 15 s (150 k-points) on 4 vCPUs (AMD EPYC).", "Our DFT code, r²SCAN single point with band energies (10 atoms, 81 k-points, bands at 65 k-points): 20 s on 16 vCPUs (Intel Xeon).", "Our DFT code, r²SCAN single point with band energies, 4 runs (10 atoms): from 11 s (4×4×4 k-mesh, bands at 4 k-points) to 24 s (81 k-points, bands at 54 k-points) on 4 vCPUs (AMD EPYC), summing to 68 s.", "Our DFT code, HSE06 single point with band energies (10 atoms, 4×4×4 k-mesh, bands at 5 k-points): 2.1 min on 16 vCPUs (AMD EPYC).", "Our DFT code, r²SCAN DFPT Γ-point phonons, permittivity and Born charges with their ground state (10 atoms, 81 k-points, further k-points of its own for the field's response): 75 s on 16 vCPUs (AMD EPYC).", "pydefect, finite-size charge corrections, 13 runs: 2 to 3 s each on 4 vCPUs, summing to 27 s.", "Its runs, timed or not, include those on the perfect crystal, and the semilocal search for the defect's structures."]}}